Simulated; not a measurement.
{"formula": "Sr3Co2NbO9", "space_group": "C2", "property": "piezoelectric response", "method": {"name": "r²SCAN+U (U = 2.3 eV on Co), from the Berry phases and stresses of strained cells, the Born charges and the vibrations at Γ, at 0 K, with those charges from Berry phases, and with the electronic permittivity in HSE06, in its magnetic order", "program": "dft", "known_error": "In our tests of r²SCAN on three crystals like wurtzite, d₃₃ was 2 to 20% from the measured one, and a soft crystal's coefficients, or those whose electrons' and atoms' parts largely cancel, can be much further off; none of those tests was on a magnet."}, "notes": ["Perturbation theory here doesn't take r²SCAN with spin, so the electronic permittivity, on which k² and g rest in part, is HSE06's. In our tests HSE06's electronic permittivity was 5% below the measured one in MnO, and 7 to 25% below PBEsol+U's in four oxides.", "The coefficients are the independent ones of one domain, in Voigt's notation, with x along a and y in the plane of a and b. e is for a held strain, and d for a free crystal. Both change sign in the inverted crystal.", "The remaining notes are on the crystal's structure and ground state.", "In our tests on oxides, the gap in r²SCAN with a U missed measured ones by 0.5 eV on average, and was about as often too wide as too narrow.", "r²SCAN+U can choose the wrong magnetic order, or give one to a crystal that really has none.", "With a U, an order of the d orbitals can distort a crystal far more than it really does."], "structure": {"cell": {"a": 9.607, "b": 5.559, "c": 6.803, "beta": 90.53}, "sites": [["Sr", "2a", 0, 0, 0], ["Sr", "4c", 0.1655, 0.5006, 0.3239], ["Co", "4c", 0.1667, 0.5024, 0.8389], ["Nb", "2b", 0, 0.0051, 0.5], ["O", "2a", 0, 0.4845, 0], ["O", "4c", 0.0824, 0.7708, 0.6727], ["O", "4c", 0.0851, 0.273, 0.6656], ["O", "4c", 0.1669, 0.0114, 0.3352], ["O", "4c", 0.25, 0.2051, 0.9941]], "relaxed_in": "r²SCAN+U (U = 2.3 eV on Co)", "starting_structure": "a calculated one from the Alexandria database"}, "values": {"largest_longitudinal_e_C_per_m2": 2.73, "largest_longitudinal_d_pC_per_N": 32.1, "largest_shear_d_pC_per_N": 144, "size_of_hydrostatic_d_pC_per_N": 2.0, "largest_longitudinal_g_mV_m_per_N": 47.5, "largest_thickness_coupling_k2_percent": 5.1, "largest_shear_thickness_coupling_k2_percent": 23.0, "largest_clamped_film_e31f_C_per_m2": 5.85, "largest_harvesting_figure_GPa": 48.2, "e_C_per_m2": {"e14": -1.59, "e16": -3.28, "e21": -0.13, "e22": -0.53, "e23": -0.09, "e25": 0.23, "e34": 2.56, "e36": 2.61}, "d_pC_per_N": {"d14": -57.6, "d16": -81.6, "d21": -0.1, "d22": -2.2, "d23": 0.3, "d25": 3.0, "d34": 72.6, "d36": 74.6}, "elastic_constants_GPa": {"C11": 264, "C12": 80.1, "C13": 79.9, "C22": 257, "C23": 81.6, "C33": 276, "C44": 55.5, "C55": 81.2, "C66": 54.0, "C15": 14.1, "C25": 8.8, "C35": 5.8, "C46": -19.7}}, "ground_state": {"method": "r²SCAN+U", "program": "dft", "energy_above_hull_meV_per_atom": 36, "magnetic_order": "antiferromagnetic"}, "notes_on_the_results": {"notes": ["The longitudinal e is largest in size along (x, y, z) = (0.79, 0.60, −0.08), at −2.73 C/m². Of that, −0.51 comes from the electrons with the atoms held, and −2.22 from the atoms' shifts.", "A plate's most nearly longitudinal thickness vibration has a coupling k² of up to 5.1%, with the plate's normal along (x, y, z) = (0.75, 0.66, −0.05). Along it, the static permittivity with the cell held is 66.2, and the stiffness against stretching is 226 GPa. A shear thickness vibration's k² is up to 23.0%, with the normal along (x, y, z) = (0.23, 0.00, 0.97). Its motion is along (x, y, z) = (0.00, 1.00, 0.00), with an e of 2.47 C/m² in size and a stiffness at zero field of 46.5 GPa. The static permittivity along that normal is 49.6.", "In a film that its substrate holds in the plane, the transverse coefficient e₃₁,f, which is the charge on its faces for a stretch in the plane, is up to 5.85 C/m² in size, with the film's normal along (x, y, z) = (−0.82, 0.43, 0.37). With that normal, e₃₁,f is +5.85 C/m² for a stretch along (x, y, z) = (0.56, 0.72, 0.42), against −2.20 for one across that. Of the +5.85, +1.28 comes from the electrons with the atoms held, and +4.57 from the atoms' shifts. The harvesting figure e₃₁,f²/ε is up to 48.2 GPa, with the normal along (x, y, z) = (−0.09, 0.45, 0.89), where e₃₁,f is 5.34 C/m² in size and the film's relative permittivity is 66.9.", "In size, the largest longitudinal d is 32.1 pC/N, along (x, y, z) = (0.81, 0.59, −0.05). The largest voltage coefficient g of a plate with electrodes on its faces, which is d over the free crystal's permittivity, both along its normal, is 47.5 mV m/N, along (x, y, z) = (0.22, 0.63, 0.75). The largest shear coefficient of any cut is 144 pC/N in size, with the field along (x, y, z) = (−0.67, 0.00, 0.75), and the shear in the plane normal to the field. The hydrostatic coefficient, which is the polarisation that an equal pressure on all sides gives, is 2.0 pC/N in size. For a field along the polar axis, in whichever sense gives the larger result, the least of the three principal strain coefficients is −1.6 pC/N.", "A comparison in PBEsol, with a U of 3.32 eV on Co, on the crystal relaxed again, gave no result. In PBEsol+U the least direct gap is only 0.28 eV, under our limit of 0.3 eV, below which the response to a field may not be converged. That relaxation, and any run in PBEsol with phonons or Berry phases, count in this record's times, but not in its values.", "The remaining notes are on the crystal's structure and ground state.", "The crystal's relaxation began in space group P-3m1 with 15 atoms in the primitive cell, and didn't keep that symmetry."]}, "run_times": {"this_property": ["r²SCAN+U finite-difference Γ-point phonons with their ground state (30 atoms, 120 k-points, spin-polarised): 96 min on 16 vCPUs (Intel Xeon).", "r²SCAN+U single point with Berry-phase polarisation, 55 runs (30 atoms, spin-polarised): from 43 s (280 k-points) to 4.7 min (168 k-points) on 16 vCPUs, summing to 2.3 h.", "HSE06 single point (30 atoms, 24 k-points, spin-polarised): 16 min on 16 vCPUs (Intel Xeon).", "HSE06 DFPT permittivity and Born charges with their ground state (30 atoms, 24 k-points, further k-points of its own for the field's response, spin-polarised): 85 min on 32 vCPUs (Intel Xeon).", "PBEsol+U single point, 2 runs (30 atoms, 24 k-points, spin-polarised): 43 to 50 s each on 4 vCPUs (Intel Xeon).", "PBEsol+U single point, 2 runs (30 atoms, spin-polarised): 45 s (128 k-points) and 49 s (120 k-points) on 16 vCPUs (Intel Xeon).", "PBEsol+U search for the lowest filling of the orbitals (30 atoms, 8 k-points, spin-polarised, light settings): 2.4 min on 4 vCPUs (Intel Xeon).", "PBEsol+U relaxation (30 atoms, 60 k-points, spin-polarised, 7 steps): 67 s on 16 vCPUs (Intel Xeon).", "PBEsol+U single point with band energies, 2 runs (30 atoms, 120 k-points, spin-polarised): 41 s (bands at 5 k-points) and 2.7 min (bands at 122 k-points) on 16 vCPUs (Intel Xeon).", "Together these used 113 vCPU-hours."]}}